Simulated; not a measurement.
{"formula": "AgMo2SbO8", "space_group": "I-4", "property": "band gap", "method": {"name": "HSE06, without phonons or spin–orbit coupling, but for the values that name the coupling", "program": "dft", "known_error": "In our tests on 25 oxides of early transition metals to which it gave 2 to 4 eV, HSE06 missed the measured gap, mostly an edge of absorption, by 0.4 eV on average, and was usually too wide."}, "notes": ["HSE06's band edges were sought on its k-mesh, at points where the ground state's bands lie at or near their edges, and where its own levels pointed to a narrower gap. So a place that symmetry doesn't fix is usually taken from those bands, and is only rough.", "The change that spin–orbit coupling makes to the gap is from HSE06 made self-consistent with it.", "Coordinates of k are in the reciprocal axes of the conventional cell."], "values": {"band_gap_eV": 2.77, "gap_type": "indirect", "valence_top_at": "zone-boundary point k = (0.5, 0.5, 0.5)", "conduction_bottom_at": "near k = (0.48, 0, 0)", "least_direct_gap_eV": 3.26, "least_direct_gap_at": "near k = (0.05, 0.48, 0)", "band_gap_with_spin_orbit_eV": 2.71, "least_direct_gap_with_spin_orbit_eV": 3.09}, "structure": {"cell": {"a": 5.225, "c": 11.365}, "sites": [["Ag", "2a", 0, 0, 0], ["Mo", "2b", 0, 0, 0.5], ["Mo", "2c", 0, 0.5, 0.25], ["Sb", "2d", 0, 0.5, 0.75], ["O", "8g", 0.1454, 0.2414, 0.5887], ["O", "8g", 0.1626, 0.7421, 0.1685]], "relaxed_in": "r²SCAN", "starting_structure": "a calculated one from the Open Quantum Materials Database"}, "ground_state": {"method": "r²SCAN", "program": "dft", "energy_above_hull_meV_per_atom": 71, "band_gap_eV": 2.08, "band_gap_with_spin_orbit_eV": 1.98, "magnetic_order": "none"}, "run_times": {"this_property": ["HSE06 single point with band energies, 2 runs (12 atoms): 13 s (32 k-points, bands at 4 k-points) and 21 s (75 k-points, bands at 8 k-points) on 16 vCPUs (AMD EPYC).", "HSE06+SOC single point with band energies (12 atoms, 32 k-points, bands at 4 k-points): 1.8 min on 16 vCPUs (AMD EPYC).", "Together these used 38 vCPU-minutes."]}}